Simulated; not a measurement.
{"formula": "C13H11ClN2O2", "space_group": "P-1", "property": "orbital make-up of the electronic states", "method": {"name": "r²SCAN+rVV10, with Löwdin's projections of the states", "program": "our DFT code", "known_error": "In our tests on 61 crystals, our DFT code and VASP agreed within 0.05 eV on a centre and 1 point on a share nine times in ten, but another choice of orbitals often changes a share by 10 to 60% of itself, and typically moves a centre by 0.1 eV, or by 0.3 for an early metal's d and 0.7 for a metal's p."}, "notes": ["Our DFT code projects the states on free atoms' orbitals, made orthogonal by Löwdin's method, and our own script averages over energy, so counts and shares are approximate.", "A shell's centre is the mean energy of the middle 80% of its filled states, over all its element's atoms, and its marks are the means around their 10% and 90% points. Its count includes its share of the bonds, so a formally empty shell has one too.", "Energies are from the valence-band top, and states are counted down to −12 eV. A shell may have gaps between its marks, so its centre is a mean and needn't be a level. Weight in a distant band can pull a mark far out, and the centre too.", "The shares of the highest filled and the lowest empty state are means over any states that are degenerate with them. Those within 0.3 eV can differ, since a flatter band nearby can outweigh that state.", "The rest of the states lies in shells that aren't named, such as most elements' outer s, or in no orbital, as between the atoms.", "The remaining notes are on the crystal's structure and ground state.", "In a crystal of molecules, the gap in r²SCAN+rVV10 was typically 35 to 45% narrower than by G₀W₀ in our tests."], "caution": "Some of these results are doubtful; see the notes after them.", "values": {"filled_shells": {"C 2p": {"electrons_per_atom": 2.7, "centre_eV": -5.02, "lower_mark_eV": -9.5, "upper_mark_eV": -1.1}, "H 1s": {"electrons_per_atom": 0.6, "centre_eV": -5.89, "lower_mark_eV": -10.1, "upper_mark_eV": -3.3}, "O 2p": {"electrons_per_atom": 4.7, "centre_eV": -3.14, "lower_mark_eV": -6.9, "upper_mark_eV": -0.6}, "N 2p": {"electrons_per_atom": 3.7, "centre_eV": -6.1, "lower_mark_eV": -10.9, "upper_mark_eV": -1.1}, "Cl 3p": {"electrons_per_atom": 5.1, "centre_eV": -3.11, "lower_mark_eV": -6.3, "upper_mark_eV": -1.3}}, "shares_within_0.3_eV_of_the_valence_band_top_percent": {"C 2p": 60, "O 2p": 21, "N 2p": 15, "Cl 3p": 2, "H 1s": 1, "the rest": 1}, "shares_within_0.3_eV_of_the_conduction_band_bottom_percent": {"C 2p": 75, "N 2p": 11, "O 2p": 8, "H 1s": 1, "the rest": 5}, "shares_of_the_highest_filled_state_percent": {"C 2p": 55, "O 2p": 27, "N 2p": 15, "Cl 3p": 1, "the rest": 1}, "shares_of_the_lowest_empty_state_percent": {"C 2p": 76, "N 2p": 14, "O 2p": 3, "H 1s": 1, "the rest": 6}}, "structure": {"cell": {"a": 4.857, "b": 9.79, "c": 12.407, "alpha": 104.82, "beta": 95.93, "gamma": 99.66}, "sites": [["C", "2i", 0.0144, 0.0459, 0.3591], ["C", "2i", 0.098, 0.3981, 0.7699], ["C", "2i", 0.1175, 0.3619, 0.9554], ["C", "2i", 0.155, 0.7305, 0.0818], ["C", "2i", 0.1612, 0.693, 0.2673], ["C", "2i", 0.1749, 0.8566, 0.6659], ["C", "2i", 0.2607, 0.7538, 0.5814], ["C", "2i", 0.2893, 0.7552, 0.189], ["C", "2i", 0.287, 0.8676, 0.7772], ["C", "2i", 0.3125, 0.7253, 0.3832], ["C", "2i", 0.4525, 0.6719, 0.6083], ["C", "2i", 0.4761, 0.7864, 0.8056], ["C", "2i", 0.4392, 0.3116, 0.2804], ["H", "2i", 0.0567, 0.2646, 0.5527], ["H", "2i", 0.1102, 0.0627, 0.6539], ["H", "2i", 0.171, 0.037, 0.302], ["H", "2i", 0.1258, 0.0828, 0.4451], ["H", "2i", 0.2092, 0.4544, 0.7176], ["H", "2i", 0.2469, 0.7808, 0.0221], ["H", "2i", 0.2886, 0.3742, 0.2588], ["H", "2i", 0.4218, 0.4953, 0.9035], ["H", "2i", 0.4962, 0.8253, 0.2165], ["H", "2i", 0.4408, 0.2004, 0.1074], ["H", "2i", 0.5196, 0.5976, 0.5406], ["O", "2i", 0.2566, 0.3894, 0.0514], ["O", "2i", 0.4263, 0.2517, 0.599], ["N", "2i", 0.1504, 0.7315, 0.4667], ["N", "2i", 0.2265, 0.4244, 0.8763], ["Cl", "2i", 0.1869, 0.9904, 0.8871]], "relaxed_in": "r²SCAN+rVV10", "starting_structure": "a measured one from the Crystallography Open Database"}, "ground_state": {"method": "r²SCAN+rVV10", "program": "our DFT code", "energy_above_hull_meV_per_atom": 221, "magnetic_order": "none"}, "notes_on_the_results": {"notes": ["What a shell has below the lowest energy that is counted, as in the 2s bands of N, O and F, is left out, so its count can be short. That limit may run through a band here, so the marks and centres of H 1s and N 2p may depend on it.", "The remaining notes are on the crystal's structure and ground state.", "Its volume ends 7% smaller than in the measured structure from which it began. The calculation leaves out thermal and zero-point expansion."]}, "run_times": {"this_property": ["Our DFT code, r²SCAN+rVV10 single point with density of states (58 atoms, 54 k-points, 360-point k-mesh for the density of states): 2.8 min on 16 vCPUs (Intel Xeon)."]}}